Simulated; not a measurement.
{"formula": "C15H12BrNO2S", "space_group": "P-1", "property": "electric field gradients and quadrupole couplings", "method": {"name": "r²SCAN+rVV10", "program": "dft", "known_error": "In our tests on 74 crystals, 83 quadrupole couplings of various elements lay typically 10% from the measured ones, and within 25% four times in five, though small ones can be far off."}, "notes": ["The gradients are for atoms at rest. Vzz is the tensor's principal value of largest size. A coupling is the size of eQVzz/h, for the isotope's tabulated quadrupole moment Q (Stone, IAEA, INDC(NDS)-0833, 2021). A site's number counts its element's sites in the structure's order.", "Our tests had no ²H, and no ¹⁴N in a molecule. Where water or a CH₃, NH₃ or NH₄ group turns, a measured coupling is an average, and can be far smaller.", "The remaining notes are on the crystal's structure and ground state.", "In a crystal of molecules, the gap in r²SCAN+rVV10 was typically 35 to 45% narrower than by G₀W₀ in our tests."], "caution": "Some of these results are doubtful; see the notes after them.", "values": {"sites": {"C1": {"Vzz_1e21_V_per_m2": -3.75, "asymmetry": 0.58}, "C2": {"Vzz_1e21_V_per_m2": 2.5, "asymmetry": 0.29}, "C3": {"Vzz_1e21_V_per_m2": 3.35, "asymmetry": 0.16}, "C4": {"Vzz_1e21_V_per_m2": 2.64, "asymmetry": 0.27}, "C5": {"Vzz_1e21_V_per_m2": -0.97, "asymmetry": 0.94}, "C6": {"Vzz_1e21_V_per_m2": 1.93, "asymmetry": 0.9}, "C7": {"Vzz_1e21_V_per_m2": 0.75, "asymmetry": 0.42}, "C8": {"Vzz_1e21_V_per_m2": 3.4, "asymmetry": 0.17}, "C9": {"Vzz_1e21_V_per_m2": 1.04, "asymmetry": 0.17}, "C10": {"Vzz_1e21_V_per_m2": 1.92, "asymmetry": 0.28}, "C11": {"Vzz_1e21_V_per_m2": -3.51, "asymmetry": 0.07}, "C12": {"Vzz_1e21_V_per_m2": -2.14, "asymmetry": 0.51}, "C13": {"Vzz_1e21_V_per_m2": -3.85, "asymmetry": 0.21}, "C14": {"Vzz_1e21_V_per_m2": 0.91, "asymmetry": 0.8}, "C15": {"Vzz_1e21_V_per_m2": -1.73, "asymmetry": 0.45}, "H1": {"Vzz_1e21_V_per_m2": 2.88, "asymmetry": 0.05, "isotope": "2H", "quadrupole_coupling_size_MHz": 0.199, "highest_NQR_line_MHz": 0.152}, "H2": {"Vzz_1e21_V_per_m2": 2.77, "asymmetry": 0.03, "isotope": "2H", "quadrupole_coupling_size_MHz": 0.192, "highest_NQR_line_MHz": 0.145}, "H3": {"Vzz_1e21_V_per_m2": 2.7, "asymmetry": 0.04, "isotope": "2H", "quadrupole_coupling_size_MHz": 0.186, "highest_NQR_line_MHz": 0.142}, "H4": {"Vzz_1e21_V_per_m2": 2.82, "asymmetry": 0.03, "isotope": "2H", "quadrupole_coupling_size_MHz": 0.195, "highest_NQR_line_MHz": 0.148}, "H5": {"Vzz_1e21_V_per_m2": 2.89, "asymmetry": 0.06, "isotope": "2H", "quadrupole_coupling_size_MHz": 0.199, "highest_NQR_line_MHz": 0.153}, "H6": {"Vzz_1e21_V_per_m2": 2.77, "asymmetry": 0.03, "isotope": "2H", "quadrupole_coupling_size_MHz": 0.191, "highest_NQR_line_MHz": 0.145}, "H7": {"Vzz_1e21_V_per_m2": 2.82, "asymmetry": 0.08, "isotope": "2H", "quadrupole_coupling_size_MHz": 0.195, "highest_NQR_line_MHz": 0.15}, "H8": {"Vzz_1e21_V_per_m2": 2.83, "asymmetry": 0.04, "isotope": "2H", "quadrupole_coupling_size_MHz": 0.196, "highest_NQR_line_MHz": 0.148}, "H9": {"Vzz_1e21_V_per_m2": 2.81, "asymmetry": 0.02, "isotope": "2H", "quadrupole_coupling_size_MHz": 0.194, "highest_NQR_line_MHz": 0.147}, "H10": {"Vzz_1e21_V_per_m2": 2.77, "asymmetry": 0.03, "isotope": "2H", "quadrupole_coupling_size_MHz": 0.192, "highest_NQR_line_MHz": 0.145}, "H11": {"Vzz_1e21_V_per_m2": 2.85, "asymmetry": 0.05, "isotope": "2H", "quadrupole_coupling_size_MHz": 0.197, "highest_NQR_line_MHz": 0.15}, "H12": {"Vzz_1e21_V_per_m2": 2.79, "asymmetry": 0.05, "isotope": "2H", "quadrupole_coupling_size_MHz": 0.193, "highest_NQR_line_MHz": 0.147}, "O1": {"Vzz_1e21_V_per_m2": -13.7, "asymmetry": 0.11, "isotope": "17O", "quadrupole_coupling_size_MHz": 8.48, "highest_NQR_line_MHz": 2.54}, "O2": {"Vzz_1e21_V_per_m2": 14.6, "asymmetry": 0.04, "isotope": "17O", "quadrupole_coupling_size_MHz": 9.01, "highest_NQR_line_MHz": 2.7}, "N": {"Vzz_1e21_V_per_m2": -8.05, "asymmetry": 0.19, "isotope": "14N", "quadrupole_coupling_size_MHz": 3.98, "highest_NQR_line_MHz": 3.17}, "S": {"Vzz_1e21_V_per_m2": 16.0, "asymmetry": 0.66, "isotope": "33S", "quadrupole_coupling_size_MHz": 26.9, "highest_NQR_line_MHz": 14.4}, "Br": {"Vzz_1e21_V_per_m2": 72.2, "asymmetry": 0.11, "Vzz_axis": "towards a neighbouring C", "isotope": "79Br", "quadrupole_coupling_size_MHz": 539, "highest_NQR_line_MHz": 270}}}, "structure": {"cell": {"a": 7.587, "b": 7.792, "c": 12.791, "alpha": 88.38, "beta": 86.61, "gamma": 62.69}, "sites": [["C", "2i", 0.0274, 0.1295, 0.1762], ["C", "2i", 0.0591, 0.2478, 0.1022], ["C", "2i", 0.0622, 0.689, 0.9819], ["C", "2i", 0.1178, 0.9296, 0.8325], ["C", "2i", 0.1365, 0.4549, 0.6403], ["C", "2i", 0.2136, 0.742, 0.9914], ["C", "2i", 0.2239, 0.249, 0.5971], ["C", "2i", 0.2392, 0.8642, 0.9166], ["C", "2i", 0.2659, 0.7472, 0.5201], ["C", "2i", 0.2939, 0.5076, 0.6698], ["C", "2i", 0.3393, 0.6725, 0.0806], ["C", "2i", 0.3504, 0.63, 0.6151], ["C", "2i", 0.3917, 0.3037, 0.8379], ["C", "2i", 0.4084, 0.4308, 0.7598], ["C", "2i", 0.4497, 0.5061, 0.2283], ["H", "2i", 0.0371, 0.6026, 0.0428], ["H", "2i", 0.0426, 0.5582, 0.5831], ["H", "2i", 0.0408, 0.4667, 0.71], ["H", "2i", 0.1059, 0.2086, 0.5866], ["H", "2i", 0.1358, 0.0271, 0.7761], ["H", "2i", 0.1563, 0.8947, 0.5409], ["H", "2i", 0.1767, 0.2884, 0.1094], ["H", "2i", 0.1928, 0.6834, 0.4754], ["H", "2i", 0.3026, 0.2365, 0.5211], ["H", "2i", 0.3268, 0.145, 0.651], ["H", "2i", 0.3513, 0.9117, 0.924], ["H", "2i", 0.3813, 0.7553, 0.4682], ["O", "2i", 0.281, 0.2313, 0.845], ["O", "2i", 0.4744, 0.7406, 0.0822], ["N", "2i", 0.3221, 0.5563, 0.1505], ["S", "2i", 0.4571, 0.3501, 0.3279], ["Br", "2i", 0.1908, 0.041, 0.2928]], "relaxed_in": "r²SCAN+rVV10", "starting_structure": "a measured one from the Crystallography Open Database"}, "ground_state": {"method": "r²SCAN+rVV10", "program": "dft", "energy_above_hull_meV_per_atom": 233, "magnetic_order": "none"}, "notes_on_the_results": {"notes": ["By Löwdin's projections, Br's p orbital along the axis of Vzz holds 1.22 electrons, and the two across it 1.94 each on average. These counts move charge from anions to cations, so they compare only between sites with like neighbours, and to about 0.03 electron. In our tests such counts followed large changes of a gradient, but not always those of about 10%.", "Where the asymmetry is near 1, Vzz's sign and axis say little.", "The remaining notes are on the crystal's structure and ground state.", "Its volume ends 7% smaller than in the measured structure from which it began. The calculation leaves out thermal and zero-point expansion."]}, "run_times": {"this_property": ["r²SCAN+rVV10 single point with electric field gradients (64 atoms, 75 k-points): 39 s on 16 vCPUs (Intel Xeon).", "r²SCAN+rVV10 single point (64 atoms, 75 k-points): 79 s on 16 vCPUs (Intel Xeon).", "Together these used 31 vCPU-minutes."]}}